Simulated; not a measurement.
{"property": "binding energies and charge levels of a defect pair", "host": "wurtzite ZnO", "formula": "ZnO", "space_group": "P6_3mc", "defect": "Al on a site of Zn next to F on a site of O", "symbol": "Al_Zn–F_O", "method": "The defects' values and the gaps are calculated by DFT, and not measured. The main ones are the hybrid HSE06's, with PBE0's and r²SCAN's beside them where those were obtained. The program is the DFT code, a plane-wave PAW code, at 420 eV, with one mean-value k-point in each supercell. In every functional the cell is held at r²SCAN's lattice, and the host's sites and the distances between them are r²SCAN's. At each charge r²SCAN relaxed many starts in the small cell (sites, bonds made or broken, spins and random moves), and the best of those in the main cell. HSE06 then relaxed the best few at the charges that might be stable, with further starts where a carrier might settle on one atom. PBE0, whose gap is wider, relaxed HSE06's lowest states again. Charged cells have Kumagai and Oba's correction (Phys. Rev. B 89, 195205), by our own code, with the static permittivity. Band edges are the perfect crystal's in the same functional, a hybrid's from a coarse mesh plus r²SCAN's change to a fine one, and they aren't shifted to the measured gap. As a check of the size, r²SCAN's lowest structures were relaxed again in the large cell. There is no spin–orbit coupling, dispersion term or vibrational energy. Each run's spin is collinear and fixed. Open shells with no net spin were tried only on dangling bonds in a covalent crystal, or where some moments had turned over by themselves. Holes on separate anions were mostly tried only with parallel spins, so their net spin is undecided.", "known_error": "Against 60 measured levels of pairs, most of them in Si and none a deep one in an oxide, this method's HSE06 missed by 0.09 eV on average and by at most 0.42, so close levels or spins may be in the wrong order, and 14 of the 60 came out metastable or at or beyond a band's edge. Against 18 measured binding energies HSE06 missed by 0.21 eV on average and by at most 0.74, nearly always binding too strongly. Other functionals' values weren't checked against measurements. Levels in wide-gap oxides and nitrides are probably less sure, since they move with the share of exact exchange. The large cell moved about 95% of r²SCAN's levels and bindings by 0.09 eV or less, though it tends to move a layered host's further. Searching 61 defects again, with three times the random moves, found a lower state in HSE06 for 5 of them, by 0.2 to 0.5 eV, and at 7 of 183 stable charges.", "definitions": "The two parts are nearest neighbours of their kinds of site, and an interstitial lies beside its partner or on an atom beside it. A binding energy is the separate parts' energy less the pair's, so it's positive where they attract. At a fixed charge the parts share it in the cheapest way that their counted states allow, which may leave a hole (h⁺) or an electron (e⁻) to the crystal. At a given Fermi level each has its own stable charge, and electrons come and go at that level. A neutral defect is the lowest of its neutral state and its charged ones with their carriers given to the crystal, at the band's edge or self-trapped. Each charge has the lowest sites, shape and spin that were found for it, so a level may join states on unlike sites. Levels are thermodynamic. Stable charges, structures and unlabelled values are HSE06's. A level at or just beyond an edge is of a localised state, and may lie inside the real gap, above all where HSE06's is too narrow. Another functional's values are for the same charges, from its own valence band, and may lie outside its own gap. They're left out where no such state was obtained in it, or its lowest isn't counted. A state isn't counted if a carrier has over 30% of its weight spread on the far half of the atoms, so shallow, hydrogen-like levels are missing, and such a donor or acceptor shows as charged across the gap. Nor is one in which the host breaks down at an extreme charge, by joining its anions with more holes than the parts bring or by further atoms leaving their sites, though most that have a milder charge's shape do count, as do most pairs with v_O at +2. Such states weren't searched in full. A state's energy is its cell's less the perfect cell's, with its electrons exchanged at the valence band's top and no reservoir for its atoms. Its nearest atoms are in Å from its middle. An atom's moment is the spin in its share of the cell, which can be a neighbour's dangling bond's. A small v is a vacancy.", "notes_with_values_in_HSE06_unless_they_name_another_method": [], "band_gap_eV": {"HSE06": 2.53, "PBE0": 3.21, "r2SCAN": 1.24}, "binding_energies": {"at_fixed_charge": [{"reaction": "Al_Zn(+1) + F_O(+1) → Al_Zn–F_O(+2)", "binding_eV": {"HSE06": -0.8, "PBE0": -0.8, "r2SCAN": -0.78, "r2SCAN_in_the_large_cell": -0.8}}], "by_fermi_level_in_HSE06": [{"fermi_level": "the valence band's top", "reaction": "Al_Zn(+1) + F_O(+1) → Al_Zn–F_O(+2)", "binding_eV": {"HSE06": -0.8}}, {"fermi_level": "mid-gap", "reaction": "Al_Zn(+1) + F_O(+1) → Al_Zn–F_O(+2)", "binding_eV": {"HSE06": -0.8}}, {"fermi_level": "the conduction band's bottom", "reaction": "Al_Zn(+1) + F_O(+1) → Al_Zn–F_O(+2)", "binding_eV": {"HSE06": -0.8}}], "between_neutral_defects_in_HSE06": {"binding_eV": {"HSE06": -0.8}, "with_their_carriers_in_the_crystal": ["Al_Zn–F_O(+2)", "Al_Zn(+1)", "F_O(+1)"]}, "further_apart_in_r2SCAN": {"charge": 2, "about": "Some pairings beyond nearest neighbours, on the nearest pair's kinds of site, each relaxed once at its spin, with no search. A negative energy means that it's bound more strongly.", "pairings": [{"sites_apart_Å": 3.23, "energy_above_the_nearest_pair_eV": {"r2SCAN": -0.39}}, {"sites_apart_Å": 3.79, "energy_above_the_nearest_pair_eV": {"r2SCAN": -0.43}}, {"sites_apart_Å": 4.57, "energy_above_the_nearest_pair_eV": {"r2SCAN": -0.46}}]}}, "stable_charges_in_HSE06": [2], "charge_transition_levels": [], "parts_alone": {"Al_Zn": {"stable_charges_in_HSE06": [1], "charge_transition_levels": []}, "F_O": {"stable_charges_in_HSE06": [1], "charge_transition_levels": []}}, "states": [{"method": "HSE06", "charge": 2, "stable_for_fermi_levels_eV": [0.0, 2.53], "net_spin_μB": 0, "structure": "One Al lies on a 4-fold site of Zn, with 3 O at 1.76 Å and 1 F at 1.78 Å. One F lies 0.32 Å from a 4-fold site of O, with 1 Al at 1.78 Å, 3 Zn at 2.39 to 2.46 Å and 3 O at 2.80 to 2.84 Å. Those two atoms are 1.78 Å apart.", "energy_eV": {"HSE06": 2532.701}, "of_which_Kumagai_Oba_correction_eV": 0.658, "nearest_atoms": ["Al 0.73 0.42 0.28", "F -0.73 -0.42 -0.28", "O 0.63 2.07 -0.33", "O 2.11 -0.49 -0.33", "O 0.63 0.37 2.04", "Zn -0.99 -2.72 0.32", "Zn -2.86 0.50 0.33", "Zn -1.00 -0.58 -2.72"], "next_state_found": {"method": "HSE06", "higher_by_eV": {"HSE06": 0.03}, "net_spin_μB": 0, "structure": "One F lies 0.33 Å from a 4-fold site of O, with 1 Al at 1.79 Å, 3 Zn at 2.38 to 2.39 Å and 3 O at 2.81 Å. One Al lies on a 4-fold site of Zn, with 3 O at 1.76 Å and 1 F at 1.79 Å. Those two atoms are 1.79 Å apart."}}], "search": {"charges_tried": [0, 1, 2], "r2SCAN_relaxations_in_the_small_cell": 107, "r2SCAN_relaxations_in_the_main_cell": 5, "HSE06_relaxations": 3}, "host_crystal": {"lattice": "relaxed in r²SCAN", "primitive_cell_Å": ["3.2351 0.0000 0.0000", "-1.6176 2.8017 0.0000", "0.0000 0.0000 5.2112"], "atoms_Å": ["Zn 0.0000 1.8678 5.2096", "Zn 1.6176 0.9339 2.6040", "O 0.0000 1.8678 1.9767", "O 1.6176 0.9339 4.5823"], "static_permittivity_in_r2SCAN_xx_yy_zz": [8.8, 8.8, 9.7], "supercells": {"small": {"atoms": 72, "nearest_image_Å": 10}, "main": {"atoms": 140, "nearest_image_Å": 12.4, "matrix": [[2, 4, -1], [1, -3, -1], [-4, -3, -1]], "k_point": [0.23, -0.23, 0.25]}, "large": {"atoms": 280, "nearest_image_Å": 16}}}, "run_times": ["search of many r²SCAN relaxations, four at a time, in the small cell, 7 runs (72 atoms): 296 to 1,036 s each on 16 vCPUs (AMD EPYC).", "r²SCAN relaxation, in the main cell, 11 runs: 40 to 91 s each on 8 vCPUs (AMD EPYC, Intel Xeon).", "HSE06 band edges, in the primitive cell (4 atoms): 8 s on 32 vCPUs (AMD EPYC).", "r²SCAN band edges, in the primitive cell, 2 runs (4 atoms): 5 to 10 s each on 32 vCPUs (AMD EPYC).", "HSE06 relaxation, in the main cell, 4 runs: 5 to 6 s each on one H100.", "r²SCAN relaxation, in the large cell: 57 s on 32 vCPUs (AMD EPYC).", "r²SCAN relaxation, in the large cell: 5 s on one H100.", "PBE0 relaxation, in the main cell, 2 runs: 5 to 6 s each on one H100.", "PBE0 band edges, in the primitive cell (4 atoms): 7 s on 32 vCPUs (AMD EPYC)."]}